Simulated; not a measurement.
{"formula": "CsRbOs2O8", "space_group": "C2/m", "property": "a calculation that gave no result", "of": {"calculation": "magnetocrystalline anisotropy", "settings": {"functional": "r2SCAN", "self-consistent": false}}, "method": {"name": "magnetocrystalline anisotropy, for the crystal as relaxed in r²SCAN+rVV10", "program": "dft"}, "notes": ["The remaining notes are on the crystal's structure and ground state.", "Without a U, the gap in r²SCAN+rVV10 of a compound with moments on an open d shell can be several times too narrow.", "The magnetic orders were compared without spin–orbit coupling, which is strong on Os, and can change which is lowest.", "r²SCAN+rVV10 can choose the wrong magnetic order, or give one to a crystal that really has none."], "caution": "The crystal's structure or ground state is in some doubt; see the notes after the results.", "structure": {"cell": {"a": 10.835, "b": 6.119, "c": 8.903, "beta": 90.16}, "sites": [["Cs", "2a", 0, 0, 0], ["Rb", "2c", 0, 0, 0.5], ["Os", "4i", 0.3282, 0, 0.7963], ["O", "4i", 0.1756, 0, 0.7346], ["O", "4i", 0.3217, 0, 0.9918], ["O", "8j", 0.0918, 0.2732, 0.2704]], "relaxed_in": "r²SCAN+rVV10", "starting_structure": "a calculated one from the Alexandria database"}, "ground_state": {"method": "r²SCAN+rVV10", "program": "dft", "energy_above_hull_meV_per_atom": 85, "magnetic_order": "ferromagnetic", "kind_of_order_is_decided_in_this_method": false}, "notes_on_the_results": {"notes": ["The anisotropy is not settled, since second variation couldn't be solved, and self-consistent runs alone aren't made for an order of so low a symmetry. The finest k-mesh has 64 points, with a smearing of 0.05 eV.", "The remaining notes are on the crystal's structure and ground state.", "The crystal's relaxation began in space group P-3m1 with 12 atoms in the primitive cell, and didn't keep that symmetry.", "The magnetic order is undecided, since the lowest states are too close to rank with confidence."]}, "run_times": {"this_calculation": ["r²SCAN single point with force-theorem magnetic anisotropy, stopped by an error (12 atoms, 64 k-points, spin-polarised): 42 s on 16 vCPUs (Intel Xeon).", "r²SCAN single point (12 atoms, 64 k-points, spin-polarised): 33 s on 4 vCPUs (Intel Xeon).", "pymatgen, Ewald sums of magnetic dipoles: 1 s on 4 vCPUs (AMD EPYC).", "Together these used 13 vCPU-minutes."]}}